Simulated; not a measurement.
{"formula": "Ag5SbS4", "space_group": "Cmc2_1", "property": "Seebeck coefficient against doping and temperature", "of": {"carriers": "electrons"}, "method": {"name": "Boltzmann equation at a constant relaxation time, on HSE06's bands with spin–orbit coupling, as our own script fitted them to its levels and r²SCAN's", "program": "The DFT code and BoltzTraP2 26.3.1", "known_error": "In our tests on 16 doped crystals with gaps under 1 eV in r²SCAN, it missed 66 measured coefficients by 20 μV/K in the median, and nine in ten by under 70. Our checks add no k-points between the lines that a note describes, so a value can occasionally be off by several times what they show, above all where many bands cross near an edge, as in a supercell."}, "notes": ["Each mass is that of one parabolic band with as many electrons and the same conductivity or Seebeck coefficient.", "The values without an axis are for grains of all orientations side by side.", "While one sign of carrier conducts, the coefficient depends on how the relaxation time changes with energy, and not on its length. The second set of values has scattering in proportion to the density of states, which in doped crystals missed measurements by more, nearly always falling short, and sometimes had the wrong sign.", "Doping only moves the Fermi level in the static crystal's bands, which is crude at 10²¹ per cm³. Phonon drag and polarons are left out, and whether the crystal can be so doped or so heated isn't calculated.", "The remaining notes are on the crystal's structure and ground state.", "r²SCAN puts Cu's and Ag's filled d levels too high, so such a compound's gap is typically 0.6 to 1.1 eV too narrow, and can close."], "structure": {"cell": {"a": 7.79, "b": 12.387, "c": 8.811}, "sites": [["Ag", "4a", 0, 0.1426, 0], ["Ag", "8b", 0.1927, 0.0592, 0.3485], ["Ag", "8b", 0.1845, 0.3776, 0.161], ["Sb", "4a", 0, 0.3267, 0.5645], ["S", "4a", 0, 0.0254, 0.6522], ["S", "4a", 0, 0.4843, 0.9713], ["S", "8b", 0.2318, 0.2659, 0.3974]], "relaxed_in": "r²SCAN", "starting_structure": "a measured one from the Crystallography Open Database"}, "values": {"net_doping_per_cm3": [1e+18, 1e+19, 1e+20, 1e+21], "seebeck_coefficient_microvolt_per_K": {"300 K": [-331, -154, -67, null], "600 K": [-450, -262, -126, null], "900 K": [-533, -340, -178, -75]}, "seebeck_coefficient_with_scattering_by_density_of_states_microvolt_per_K": {"300 K": [-276, null, -12, null], "600 K": [-363, -172, -38, null], "900 K": [-427, -233, -74, -9]}, "seebeck_coefficient_by_axis_microvolt_per_K": {"a": {"300 K": [-330, -152, -64, null], "600 K": [-446, -257, -121, null], "900 K": [-528, -334, -172, -74]}, "b": {"300 K": [-334, -157, -73, null], "600 K": [-459, -271, -135, null], "900 K": [-544, -351, -186, -73]}, "c": {"300 K": [null, -153, -66, null], "600 K": [-448, -260, -124, null], "900 K": [-531, -338, -177, -78]}}, "conductivity_over_relaxation_time_1e18_per_ohm_m_s": {"300 K": [0.098, 0.93, 7.0, null], "600 K": [0.083, 0.8, 6.5, null], "900 K": [0.07, 0.69, 6.0, 40]}, "conductivity_over_relaxation_time_by_axis_1e18_per_ohm_m_s": {"a": {"300 K": [0.11, 1.0, 7.5, null], "600 K": [0.092, 0.88, 7.0, null], "900 K": [0.076, 0.74, 6.3, 40]}, "b": {"300 K": [0.067, 0.64, 5.3, null], "600 K": [0.059, 0.58, 5.1, null], "900 K": [0.053, 0.52, 4.7, 34]}, "c": {"300 K": [null, 1.1, 8.1, null], "600 K": [0.098, 0.94, 7.6, null], "900 K": [0.082, 0.8, 7.0, 47]}}, "undoped_seebeck_coefficient_microvolt_per_K": {"900 K": -553}, "undoped_seebeck_coefficient_with_scattering_by_density_of_states_microvolt_per_K": {"900 K": -840}, "undoped_seebeck_coefficient_by_axis_microvolt_per_K": {"a": {"900 K": -325}, "b": {"900 K": -818}, "c": {"900 K": -655}}, "undoped_conductivity_over_relaxation_time_1e18_per_ohm_m_s": {"900 K": 0.00047}, "undoped_conductivity_over_relaxation_time_by_axis_1e18_per_ohm_m_s": {"a": {"900 K": 0.00059}, "b": {"900 K": 0.00031}, "c": {"900 K": 0.00052}}, "undoped_carriers_of_each_sign_per_cm3": {"900 K": 5400000000000000.0}, "fermi_level_above_the_conduction_band_bottom_eV": {"300 K": [-0.03, 0.05, 0.2, null], "600 K": [-0.13, 0.0, 0.18, null], "900 K": [-0.27, -0.08, 0.14, 0.5]}, "conductivity_mass_in_electron_masses": {"300 K": [0.29, 0.3, 0.4, null], "600 K": [0.34, 0.35, 0.43, null], "900 K": [0.4, 0.41, 0.47, 0.7]}, "seebeck_mass_in_electron_masses": {"300 K": [0.28, 0.29, 0.49, null], "600 K": [0.36, 0.37, 0.52, null], "900 K": [0.45, 0.47, 0.57, 0.87]}, "highest_power_factor_over_relaxation_time_1e10_W_per_m_K2_s": {"300 K": null, "600 K": null, "900 K": 24}, "doping_at_that_power_factor_per_cm3": {"300 K": null, "600 K": null, "900 K": 6e+20}, "seebeck_coefficient_at_that_power_factor_microvolt_per_K": {"300 K": null, "600 K": null, "900 K": -94}, "with_a_coefficient_of_at_least_100_microvolt_per_K": {"highest_power_factor_over_relaxation_time_1e10_W_per_m_K2_s": {"300 K": 2.4, "600 K": 11, "900 K": 23}, "doping_at_that_power_factor_per_cm3": {"300 K": 3e+19, "600 K": 2e+20, "900 K": 5e+20}, "seebeck_coefficient_at_that_power_factor_microvolt_per_K": {"300 K": -100, "600 K": -101, "900 K": -101}}, "gap_of_these_bands_eV": 1.54}, "ground_state": {"method": "r²SCAN", "program": "dft", "energy_above_hull_meV_per_atom": 8, "magnetic_order": "none"}, "notes_on_the_results": {"notes": ["The bands are r²SCAN's, corrected by a fit to HSE06's own levels at 37 k-points. Near the edges the fit misses a point that is left out of it by about 3 meV, on average.", "The bands have a gap of 1.54 eV, against a gap of 0.98 eV in r²SCAN with spin–orbit coupling.", "Within 0.3 eV of their bottom, the conduction bands have minima at Γ (one valley) and at Γ (one valley, 0.14 eV higher).", "The sums count the calculated bands' states within 1.2 eV of the band edges, with BoltzTraP2's limit on the Fermi function's argument (fd._FD_XMAX) set to 60. For the second set, our script finds the mean squared velocity at each energy in bins of 0.005 meV, on up to eight randomly shifted k-meshes.", "BoltzTraP2 interpolated the bands from 377 k-points that symmetry leaves distinct, and misses further points near the edges by about 1 meV. The crystal's lattice planes lie up to 8.8 Å apart, so each k-point near a band edge was put on a line of 12 across the zone, at right angles to those planes. As a check, the sums were repeated with lines of half as many, and with a Fourier series that is smoother from one line to the next, each time with other random shifts. That changes the given tables of Seebeck coefficients and conductivities by 5% or less, with a coefficient's size taken as at least 86 μV/K and at most 500. Any that it changes by over 5%, or doesn't give, is null, as is an axis's coefficient wherever its conductivity is. So is any mass or power factor that rests on one, or itself changes by over 10%, or whose best doping isn't settled.", "The undoped values hang on the gap, and the coefficient above all on the assumption that electrons and holes have the same relaxation time. At 900 K they hold only for a perfect crystal, since a real one's defects can outnumber so few carriers. At 300 and 600 K so few carriers cross the gap that they aren't given.", "A Seebeck coefficient is also null where the Fermi level would lie over 0.5 eV beyond the gap, which wasn't calculated.", "The highest power factor is sought among the dopings of 10¹⁷ to 10²¹ per cm³ that give the coefficient the carriers' own sign, and leave the Fermi level within 0.5 eV of the gap. At 900 K its coefficient is under 100 μV/K in size, so the carriers' own conduction of heat would leave a poor thermoelectric."]}, "run_times": {"this_property": ["r²SCAN+SOC single point with band energies, 7 runs (20 atoms, 36 k-points): from 28 s (bands at 7 k-points) to 2.0 min (bands at 43 k-points) on 16 vCPUs, summing to 7.0 min.", "Gaussian-process model of a hybrid's correction to the bands, 3 runs: 1 to 2 s each on 4 vCPUs, summing to 5 s.", "HSE06+SOC single point with band energies, 5 runs (20 atoms, 16 k-points, bands at 6 k-points, light settings): 3.5 to 8.2 min each on 32 vCPUs, summing to 24 min.", "r²SCAN+SOC single point with band energies, 5 runs (20 atoms, 36 k-points): from 95 s (bands at 49 k-points) to 3.8 min (bands at 48 k-points) on 16 vCPUs (Intel Xeon), summing to 11 min.", "BoltzTraP2, band interpolation and Boltzmann transport, 3 runs (20 atoms, 24 bands): from 14 s (292 irreducible k-points) to 17 s (377 irreducible k-points) on 4 vCPUs (AMD EPYC), summing to 45 s.", "BoltzTraP2, band interpolation and search for valleys (20 atoms, 24 bands, 141 irreducible k-points): 4 s on 4 vCPUs (AMD EPYC).", "Together these used 18 vCPU-hours."]}}